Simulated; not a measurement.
{"formula": "K(H3PO4)(H2PO4)", "space_group": "P2_1/c", "property": "band gap", "method": {"name": "HSE06, without phonons or spin–orbit coupling, but for the values that name the coupling", "program": "dft"}, "notes": ["Coordinates of k are in the reciprocal axes of the conventional cell."], "structure": {"cell": {"a": 7.86, "b": 10.654, "c": 9.596, "beta": 114.74}, "sites": [["K", "4e", 0.2141, 0.1262, 0.1349], ["H", "4e", 0.0215, 0.708, 0.6773], ["H", "4e", 0.1247, 0.0301, 0.4504], ["H", "4e", 0.3036, 0.581, 0.3688], ["H", "4e", 0.4379, 0.077, 0.694], ["H", "4e", 0.4307, 0.7444, 0.0194], ["P", "4e", 0.1171, 0.068, 0.7285], ["P", "4e", 0.3475, 0.7221, 0.711], ["O", "4e", 0.0727, 0.4953, 0.8386], ["O", "4e", 0.0842, 0.1999, 0.7788], ["O", "4e", 0.1408, 0.7113, 0.6093], ["O", "4e", 0.2079, 0.0764, 0.6184], ["O", "4e", 0.243, 0.4996, 0.3816], ["O", "4e", 0.4008, 0.7023, 0.3575], ["O", "4e", 0.4233, 0.5835, 0.7513], ["O", "4e", 0.4571, 0.7137, 0.1257]], "relaxed_in": "r²SCAN", "starting_structure": "a calculated one from the Materials Project"}, "values": {"band_gap_eV": 7.53, "gap_type": "indirect", "valence_top_at": "zone-boundary point k = (0, 0.5, 0.5)", "conduction_bottom_at": "Γ", "least_direct_gap_eV": 7.6, "least_direct_gap_at": "Γ", "band_gap_with_spin_orbit_eV": 7.53}, "ground_state": {"method": "r²SCAN", "program": "dft", "energy_above_hull_meV_per_atom": 0, "band_gap_eV": 6.38, "magnetic_order": "none"}, "notes_on_the_results": {"notes": ["Spin–orbit coupling doesn't change the gap in r²SCAN on this structure, and so is taken not to change HSE06's."], "on_the_method": {"known_error": "In our tests on 19 crystals other than halides to which it gave over 6 eV, HSE06 missed the measured gap, mostly an edge of absorption, by 0.65 eV on average, and was usually too narrow."}}, "run_times": {"this_property": ["HSE06 single point with band energies (64 atoms, 8 k-points, bands at 4 k-points): 30 s on 32 vCPUs (AMD EPYC).", "r²SCAN+SOC single point with band energies (64 atoms, 20 k-points, with a search for the band edges over many further k-points): 50 s on 16 vCPUs (AMD EPYC).", "Together these used 29 vCPU-minutes.", "Of these, the runs added for a study of the band edges with spin–orbit coupling (methods run: r²SCAN+SOC) used 13 vCPU-minutes.", "A calculation may also rest on runs that weren't added for it."]}}